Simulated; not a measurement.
{"material": "amorphous Ca₀.₈La₀.₂O₀.₉₄N₀.₁ on monolayer MoS₂", "family": "amorphous insulators on monolayer channels", "design": {"channel": "MoS2", "host": "Ca", "guest": "La", "share": 0.2, "nitrogen": 0.1}, "what": "one cell of amorphous Ca₀.₈La₀.₂O₀.₉₄N₀.₁", "formula": "Ca42La10N6O48", "method": "Quenched from the melt with the learned potential PET-MAD, which also gave the vibrations, and relaxed with its cell in r²SCAN (our DFT code). The gap with vibrations is from one snapshot, so its difference from the gap at rest is noisy. A gap is at Γ. It passes over one filled level for every 20 anions, and up to as many empty ones that are spread over fewer than ten atoms. The optical permittivity is from r²SCAN in VASP.", "check_against_measurements": {"summary": "This method failed its check, against 20 barriers for holes by photoemission on MoS₂ and WS₂ of one or more layers. A change of insulator was 1.31 eV off (root mean square), where 0.5 was allowed and predicting no change gives 1.28. The values were 1.0 eV off, and the worst, one each of TiO₂ and ZnO, 2.5 eV. Three changes of channel on silica were 0.95 eV off, against 0.57. Six conduction edges by internal photoemission were from 0.4 eV too low to 1.4 eV too high. These figures are from before hydrogen was tethered to the anions in the melt. The channel's gap, which the barrier for electrons subtracts, is unchecked, as are the density, the permittivity and the bonds.", "properties": {}}, "caveats": ["By our own rule, a cell is partly crystallised if its cations' strongest Bragg peak is over half a perfect crystal's. Glassy ones have 0.15 to 0.4 of it, and some lie between.", "The hybrid's gaps of these glasses can miss those of real films by about 2 eV either way. Silica's is 9.9 eV against a measured 8.9 (Afanas'ev and Stesmans, 2000)."], "quench_ps": 13.8, "partly_crystallised": false, "density_g_cm3": 3.674, "optical_permittivity_zz": 3.89, "gap_ev": {"r2scan": 1.763, "hse06": 2.491, "dielectric_dependent_pbe0": 3.251, "dielectric_dependent_pbe0_with_vibrations": 3.173}, "cations": {"Ca": {"anions_around": 5.048, "median_bond_angstrom": 2.36}, "La": {"anions_around": 5.8, "median_bond_angstrom": 2.448}}, "largest_force_left_ev_angstrom": 0.191, "structure_from_learned_potential": {"lattice_angstrom": [[12.565, 0.0, 0.0], [0.0, 12.565, 0.0], [0.0, 0.0, 12.565]], "sites_fractional": [["O", 0.4296, 0.8716, 0.7331], ["O", 0.6664, 0.2729, 0.0793], ["O", 0.1071, 0.5785, 0.3188], ["La", 0.4305, 0.0211, 0.3303], ["O", 0.7162, 0.8188, 0.0992], ["O", 0.0849, 0.8379, 0.373], ["Ca", 0.632, 0.4186, 0.5313], ["Ca", 0.9638, 0.5535, 0.9225], ["Ca", 0.7136, 0.2845, 0.9079], ["O", 0.3593, 0.18, 0.287], ["Ca", 0.323, 0.981, 0.8376], ["O", 0.4239, 0.4088, 0.2255], ["N", 0.9416, 0.1583, 0.7166], ["Ca", 0.9596, 0.2802, 0.8638], ["Ca", 0.0724, 0.0149, 0.7461], ["La", 0.8189, 0.0498, 0.8041], ["Ca", 0.7101, 0.6808, 0.7065], ["Ca", 0.7875, 0.9151, 0.2472], ["O", 0.9046, 0.6634, 0.0541], ["O", 0.6145, 0.2577, 0.4522], ["Ca", 0.0765, 0.9623, 0.2482], ["Ca", 0.4598, 0.4821, 0.7745], ["Ca", 0.4556, 0.3022, 0.375], ["La", 0.042, 0.0804, 0.0195], ["N", 0.4114, 0.2407, 0.0208], ["O", 0.9979, 0.6644, 0.5752], ["Ca", 0.538, 0.1131, 0.0469], ["O", 0.9432, 0.9018, 0.862], ["O", 0.4767, 0.4373, 0.6058], ["N", 0.0612, 0.1432, 0.4574], ["Ca", 0.7338, 0.6319, 0.4448], ["O", 0.9228, 0.0455, 0.1846], ["O", 0.1101, 0.8364, 0.125], ["O", 0.3773, 0.196, 0.5145], ["Ca", 0.9052, 0.0738, 0.5435], ["O", 0.2776, 0.4248, 0.4586], ["Ca", 0.4076, 0.5638, 0.4921], ["N", 0.8522, 0.7248, 0.307], ["O", 0.4454, 0.1013, 0.7394], ["Ca", 0.2887, 0.9162, 0.0822], ["O", 0.8784, 0.1483, 0.9561], ["O", 0.1229, 0.7085, 0.8098], ["O", 0.5445, 0.0195, 0.4763], ["Ca", 0.9939, 0.1938, 0.2852], ["Ca", 0.5523, 0.8848, 0.1226], ["Ca", 0.4354, 0.2437, 0.8434], ["Ca", 0.0117, 0.4253, 0.3461], ["O", 0.7988, 0.9809, 0.4242], ["La", 0.0176, 0.6986, 0.2108], ["O", 0.647, 0.523, 0.1448], ["Ca", 0.6737, 0.9219, 0.5458], ["O", 0.985, 0.9252, 0.6073], ["Ca", 0.5684, 0.9848, 0.8073], ["Ca", 0.9879, 0.7731, 0.7217], ["O", 0.8647, 0.6591, 0.7984], ["O", 0.0132, 0.4294, 0.522], ["La", 0.9223, 0.8045, 0.4696], ["La", 0.267, 0.2284, 0.1354], ["N", 0.6269, 0.0323, 0.208], ["O", 0.7515, 0.7648, 0.5596], ["La", 0.2753, 0.7734, 0.3585], ["La", 0.5176, 0.3859, 0.063], ["Ca", 0.4646, 0.7781, 0.8775], ["Ca", 0.1791, 0.3807, 0.8753], ["La", 0.8075, 0.7899, 0.938], ["O", 0.5642, 0.374, 0.8748], ["O", 0.1016, 0.2537, 0.9855], ["O", 0.1808, 0.0623, 0.1475], ["Ca", 0.548, 0.1585, 0.5902], ["O", 0.582, 0.5479, 0.4198], ["Ca", 0.2605, 0.4755, 0.282], ["Ca", 0.2234, 0.231, 0.4033], ["O", 0.689, 0.0428, 0.6713], ["Ca", 0.1409, 0.5711, 0.5009], ["O", 0.3852, 0.6342, 0.8113], ["O", 0.4649, 0.9546, 0.9778], ["O", 0.6549, 0.7994, 0.8375], ["Ca", 0.7803, 0.401, 0.1255], ["Ca", 0.1074, 0.8315, 0.9404], ["O", 0.3922, 0.8712, 0.2226], ["O", 0.7521, 0.5303, 0.5998], ["Ca", 0.3328, 0.3382, 0.6064], ["O", 0.2212, 0.9526, 0.6742], ["Ca", 0.2433, 0.6343, 0.9166], ["O", 0.1576, 0.001, 0.9066], ["O", 0.6646, 0.1053, 0.9131], ["O", 0.1266, 0.507, 0.9926], ["O", 0.3233, 0.366, 0.7817], ["O", 0.3062, 0.9383, 0.4395], ["Ca", 0.6758, 0.1099, 0.3695], ["Ca", 0.0403, 0.3804, 0.0981], ["Ca", 0.042, 0.2742, 0.6073], ["Ca", 0.142, 0.9699, 0.5093], ["O", 0.289, 0.8044, 0.9444], ["Ca", 0.7578, 0.6611, 0.1598], ["O", 0.9068, 0.3412, 0.2285], ["Ca", 0.7684, 0.1201, 0.0945], ["O", 0.8696, 0.4009, 0.9672], ["O", 0.3634, 0.6224, 0.323], ["La", 0.9257, 0.5169, 0.6559], ["Ca", 0.2816, 0.7615, 0.698], ["Ca", 0.5149, 0.5591, 0.2616], ["O", 0.0381, 0.4041, 0.7618], ["Ca", 0.3806, 0.9944, 0.6004], ["N", 0.1424, 0.3217, 0.2494], ["O", 0.2773, 0.6873, 0.5319]]}, "structure_after_r2scan": {"lattice_angstrom": [[11.844, 0.257, 1.026], [0.257, 12.422, 0.265], [1.026, 0.265, 12.154]], "sites_fractional": [["O", 0.402, 0.9157, 0.7511], ["O", 0.6091, 0.2704, 0.1043], ["O", 0.1257, 0.6276, 0.3206], ["La", 0.4651, 0.9808, 0.339], ["O", 0.6926, 0.753, 0.1448], ["O", 0.1332, 0.8634, 0.3306], ["Ca", 0.6978, 0.4095, 0.4672], ["Ca", 0.9664, 0.5305, 0.9074], ["Ca", 0.7236, 0.3091, 0.9299], ["O", 0.3803, 0.1097, 0.2316], ["Ca", 0.3065, 0.074, 0.8535], ["O", 0.3716, 0.346, 0.2298], ["N", 0.9422, 0.1547, 0.7215], ["Ca", 0.9799, 0.2726, 0.8638], ["Ca", 0.0909, 0.0296, 0.7272], ["La", 0.812, 0.0485, 0.8258], ["Ca", 0.658, 0.6897, 0.7556], ["Ca", 0.8026, 0.8567, 0.2351], ["O", 0.9334, 0.6513, 0.0515], ["O", 0.6717, 0.2556, 0.3642], ["Ca", 0.018, 0.0141, 0.2945], ["Ca", 0.5011, 0.4966, 0.7161], ["Ca", 0.4974, 0.2382, 0.2916], ["La", 0.0196, 0.0709, 0.0414], ["N", 0.3776, 0.2699, 0.9771], ["O", 0.0157, 0.627, 0.5781], ["Ca", 0.4922, 0.1296, 0.0502], ["O", 0.9271, 0.8783, 0.8578], ["O", 0.5217, 0.3649, 0.5741], ["N", 0.0609, 0.1388, 0.4391], ["Ca", 0.7024, 0.6612, 0.4691], ["O", 0.8893, 0.132, 0.2214], ["O", 0.9807, 0.8798, 0.127], ["O", 0.4022, 0.1743, 0.4634], ["Ca", 0.9122, 0.0561, 0.5609], ["O", 0.2283, 0.3859, 0.501], ["Ca", 0.4363, 0.4986, 0.4575], ["N", 0.87, 0.6924, 0.3278], ["O", 0.4674, 0.1414, 0.7106], ["Ca", 0.2795, 0.9176, 0.1372], ["O", 0.8578, 0.1531, 0.9642], ["O", 0.157, 0.7162, 0.7784], ["O", 0.5784, 0.0108, 0.4752], ["Ca", 0.9469, 0.2664, 0.3387], ["Ca", 0.5659, 0.8804, 0.0926], ["Ca", 0.5146, 0.2651, 0.8154], ["Ca", 0.9799, 0.5039, 0.3641], ["O", 0.851, 0.9469, 0.4115], ["La", 0.0668, 0.7111, 0.1648], ["O", 0.6204, 0.5093, 0.1231], ["Ca", 0.7034, 0.9121, 0.5532], ["O", 0.0314, 0.9116, 0.5961], ["Ca", 0.5596, 0.004, 0.7975], ["Ca", 0.9897, 0.7633, 0.7117], ["O", 0.8415, 0.6408, 0.8138], ["O", 0.8942, 0.3908, 0.5064], ["La", 0.9662, 0.7706, 0.452], ["La", 0.238, 0.2285, 0.144], ["N", 0.6417, 0.9974, 0.209], ["O", 0.7759, 0.7533, 0.5957], ["La", 0.2826, 0.7284, 0.3787], ["La", 0.4787, 0.4178, 0.0581], ["Ca", 0.4185, 0.8108, 0.9011], ["Ca", 0.2302, 0.3523, 0.8916], ["La", 0.8002, 0.7601, 0.9612], ["O", 0.5856, 0.4146, 0.8671], ["O", 0.0994, 0.2441, 0.9947], ["O", 0.1571, 0.0565, 0.151], ["Ca", 0.5711, 0.1863, 0.541], ["O", 0.6189, 0.5528, 0.3715], ["Ca", 0.2384, 0.466, 0.3099], ["Ca", 0.2357, 0.2342, 0.3968], ["O", 0.725, 0.0332, 0.665], ["Ca", 0.1796, 0.5242, 0.6319], ["O", 0.4462, 0.6654, 0.7884], ["O", 0.424, 0.9728, 0.9925], ["O", 0.6241, 0.8217, 0.895], ["Ca", 0.7263, 0.3766, 0.1823], ["Ca", 0.0936, 0.8292, 0.9259], ["O", 0.4199, 0.8259, 0.234], ["O", 0.6789, 0.5451, 0.618], ["Ca", 0.3368, 0.2896, 0.6211], ["O", 0.2322, 0.1402, 0.6914], ["Ca", 0.2575, 0.611, 0.8833], ["O", 0.1419, 0.9952, 0.8943], ["O", 0.6295, 0.1426, 0.8926], ["O", 0.136, 0.4935, 0.972], ["O", 0.3122, 0.4407, 0.7393], ["O", 0.3294, 0.8892, 0.5003], ["Ca", 0.7335, 0.0778, 0.3488], ["Ca", 0.0154, 0.3943, 0.1052], ["Ca", 0.0313, 0.2828, 0.5908], ["Ca", 0.1677, 0.975, 0.4667], ["O", 0.236, 0.7577, 0.0209], ["Ca", 0.7935, 0.5977, 0.199], ["O", 0.8673, 0.4352, 0.2563], ["Ca", 0.7429, 0.1354, 0.1197], ["O", 0.8666, 0.3885, 0.9948], ["O", 0.3798, 0.5803, 0.3065], ["La", 0.8691, 0.5182, 0.6547], ["Ca", 0.3325, 0.7662, 0.6616], ["Ca", 0.5433, 0.6412, 0.2281], ["O", 0.0128, 0.4196, 0.7386], ["Ca", 0.3848, 0.0305, 0.6028], ["N", 0.1101, 0.3533, 0.2571], ["O", 0.3277, 0.6331, 0.5424]]}, "run_times": ["r²SCAN and HSE06 on the channel in our DFT code, 2 runs (3 to 12 atoms): 8 to 30 s each on 16 vCPUs (AMD EPYC, Intel Xeon).", "melt, quench and vibrations of the glass with PET-MAD, 6 runs (106 atoms): 1,030 to 1,549 s each on 4 vCPUs (AMD EPYC, Intel Xeon).", "r²SCAN relaxation of the glass in our DFT code, 6 runs (106 atoms): 311 to 874 s each on 16 vCPUs (AMD EPYC, Intel Xeon).", "levels of the glass in our DFT code, once with HSE06 and twice with dielectric-dependent PBE0, 6 runs (106 atoms): 339 to 764 s each on 16 vCPUs (AMD EPYC, Intel Xeon).", "melt and quench of the film with PET-MAD, 16 runs (135 atoms): 1,023 to 1,934 s each on 4 vCPUs (Intel Xeon).", "relaxation of the sheet on the film with PET-MAD and D3, 16 runs (171 atoms): 200 to 476 s each on 4 vCPUs (AMD EPYC, Intel Xeon).", "r²SCAN+rVV10 relaxation of the stack in our DFT code, 15 runs (171 atoms): 85 to 183 s each on 16 vCPUs (AMD EPYC, Intel Xeon).", "r²SCAN+rVV10 relaxation of the stack in our DFT code, with no result as it stopped with an error, 2 runs: 82 to 107 s each on 16 vCPUs (AMD EPYC)."]}